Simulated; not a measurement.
{"formula": "ZrSnGe2O7", "space_group": "C2", "property": "surface energy and band edges", "of": {"face": "(0 1 0)", "terminations": ["Sn, with 2 O at 0.45 Å beneath it as cut", "Zr, with 2 O at 0.29 Å beneath it as cut"]}, "method": {"name": "r²SCAN on a slab", "program": "dft"}, "notes": ["The cut breaks 5.8 Sn–O (2.57 Å) and 5.8 Zr–O (2.06 Å) bonds per nm², for the two new faces together.", "The slab's two sides differ, so its energy and stress are their means, and any pair of numbers is in the order of the terminations.", "The slab is bare and stoichiometric. A learned potential (PET-OMat) chose its cut.", "The values leave out spin–orbit coupling.", "The remaining notes are on the crystal's structure and ground state.", "The gap in r²SCAN is typically 20 to 30% too narrow, by our tests."], "caution": "Some of these results are doubtful; see the notes after them.", "values": {"mean_surface_energy_J_per_m2": null, "ionisation_energy_eV": null, "electron_affinity_eV": null}, "structure": {"cell": {"a": 7.2, "b": 8.723, "c": 4.869, "beta": 100.3}, "sites": [["Zr", "2a", 0, 0, 0], ["Sn", "2a", 0, 0.4004, 0], ["Ge", "4c", 0.2196, 0.6837, 0.432], ["O", "2b", 0, 0.6179, 0.5], ["O", "4c", 0.1255, 0.1995, 0.2478], ["O", "4c", 0.1892, 0.849, 0.2248], ["O", "4c", 0.1984, 0.0336, 0.7517]], "relaxed_in": "r²SCAN", "starting_structure": "a calculated one from the Open Quantum Materials Database", "slab": {"atoms": 55, "thickness_A": 21.8, "surface_cell": {"a": 4.87, "b": 7.2, "gamma": 79.7}}}, "ground_state": {"method": "r²SCAN", "program": "dft", "energy_above_hull_meV_per_atom": 94, "magnetic_order": "none"}, "notes_on_the_results": {"notes": ["As cut, the slab has an electric field inside, from a polar cut or from charge that passes between its sides, and it wasn't relaxed. Another termination of this face needn't have one. Such a field tilts a slab's levels, and makes its energy depend on its thickness. So its figures are unreliable, and none is given as a value."], "on_the_method": {"known_error": "None applies, since it gives no value."}}, "run_times": {"this_property": ["The learned potential PET-OMat, first guess at the structure, which DFT may not use (11 atoms): 11 s on 4 vCPUs (AMD EPYC).", "The learned potential PET-OMat, screening and relaxations of candidate slabs, 5 runs (at most 128 atoms): from 1.9 min (1 face) to 7.4 min (12 faces) on 16 vCPUs (AMD EPYC), summing to 16 min.", "r²SCAN single point, 21 runs: from 17 s (33 atoms, 20 k-points, cell with vacuum) to 5.3 min (55 atoms, 80 k-points, cell with vacuum) on 16 vCPUs, summing to 31 min.", "r²SCAN single point, 7 runs: from 15 s (11 atoms, 84 k-points) to 57 s (33 atoms, 6 k-points, cell with vacuum) on 4 vCPUs, summing to 3.0 min.", "r²SCAN relaxation in a fixed cell, 4 runs (cell with vacuum): from 17 s (33 atoms, 8 k-points, 7 steps) to 3.0 min (110 atoms, 6 k-points, 11 steps) on 16 vCPUs, summing to 4.5 min.", "r²SCAN single point with band energies, 2 runs (cell with vacuum): 39 s (55 atoms, 15 k-points, bands at 22 k-points) and 2.3 min (110 atoms, 9 k-points, bands at 20 k-points) on 16 vCPUs (AMD EPYC).", "r²SCAN single point with band energies, 2 runs (11 atoms, bands at 1 k-point): 11 s (36 k-points) and 11 s (54 k-points) on 4 vCPUs (Intel Xeon).", "HSE06 single point with band energies (11 atoms, 36 k-points, bands at 5 k-points): 16 s on 16 vCPUs (Intel Xeon).", "HSE06 single point (33 atoms, 6 k-points, cell with vacuum): 38 s on 16 vCPUs (AMD EPYC).", "Together these used 15 vCPU-hours.", "These runs were for 7 cuts of its faces together."]}}